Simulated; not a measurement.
{"formula": "Zr3Ir2Zn", "space_group": "P4/mmm", "property": "Bader charges", "method": {"name": "r²SCAN, with Bader's analysis of the density", "program": "our DFT code", "known_error": "In our tests on over 100 crystals, our DFT code's and VASP's mean charges of an element differed by 0.01 e in the median, and by about 0.3 e at most, in perchlorates, where our DFT code's match a calculation with all the electrons."}, "notes": ["Sites are numbered by element in the order of the structure's list, and are given only where an element's atoms differ by 0.05 e or more.", "A Bader charge is not an oxidation state: in a salt it's usually smaller, and in an alloy it also counts how the atoms share the space.", "Our own script averages the atoms' charges, and gives any maximum of the density on a bond between two like atoms of a non-metal or metalloid to those atoms.", "Electrons between the atoms, as in an electride, count as an atom's unless the density has a maximum there.", "The values leave out spin–orbit coupling."], "values": {"mean_charges_e": {"Zr": 1.54, "Ir": -1.83, "Zn": -0.96}, "charges_of_unlike_sites_e": {"Zr1": 1.69, "Zr2": 1.47}, "mean_basin_volumes_Å3": {"Zr": 13.8, "Ir": 23.7, "Zn": 19.1}}, "structure": {"cell": {"a": 3.38, "c": 9.446}, "sites": [["Zr", "1a", 0, 0, 0], ["Zr", "2g", 0, 0, 0.3278], ["Ir", "2h", 0.5, 0.5, 0.166], ["Zn", "1d", 0.5, 0.5, 0.5]], "relaxed_in": "r²SCAN", "starting_structure": "a calculated one from the Alexandria database"}, "ground_state": {"method": "r²SCAN", "program": "our DFT code", "energy_above_hull_meV_per_atom": 92, "magnetic_order": "none"}, "run_times": {"this_property": ["Our DFT code, r²SCAN single point with Bader charges (6 atoms, 864 k-points): 27 s on 4 vCPUs (Intel Xeon)."]}}